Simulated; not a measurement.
{"formula": "Er6MnBi2", "space_group": "P-62m", "property": "magnetic moments under pressure", "method": {"name": "r²SCAN+rVV10, from cells of slightly less and more volume with the shape and atoms relaxed, at 0 K", "program": "our DFT code", "known_error": "In our tests of r²SCAN on three strongly magnetic metals, the net moment's fall with pressure was within 12% of the measured one in two of them, but three times too small in YFe₂, and in 29 crystals whose d ln m/d ln V was 1 or more, another meta-GGA found no magnetic order in half, and typically differed by a factor of two in the rest; none of those tests used our PAW files with 4f in the core."}, "notes": ["The values leave out spin–orbit coupling.", "The remaining notes are on the crystal's structure and ground state.", "Er is calculated as trivalent, with its 4f electrons held in the core, so their moment and levels are left out. Its PAW file is pslibrary's, regenerated with an added f projector that was set by agreement with VASP.", "The ground state's values with spin–orbit coupling are our DFT code's without it, plus the changes that VASP finds in r²SCAN, since our DFT code can't add it with our PAW files that hold 4f electrons in the core.", "r²SCAN+rVV10 can give a metal moments that are too large, or that the real one lacks, and can choose the wrong order."], "values": {"log_moment_slope_with_log_volume": 0.72, "hydrostatic_bulk_modulus_GPa": 60.0}, "structure": {"cell": {"a": 8.113, "c": 4.307}, "sites": [["Er", "3f", 0.3975, 0, 0], ["Er", "3g", 0.7635, 0, 0.5], ["Mn", "1a", 0, 0, 0], ["Bi", "2d", "1/3", "2/3", 0.5]], "relaxed_in": "r²SCAN+rVV10", "starting_structure": "a calculated one from the Materials Project"}, "ground_state": {"method": "r²SCAN+rVV10", "program": "our DFT code", "energy_above_hull_meV_per_atom": 0, "magnetic_order_without_4f_moments": "ferrimagnetic"}, "notes_on_the_results": {"notes": ["With 2% less and more volume (steps of 0.02 in ln V), and the shape and atoms relaxed, in the same magnetic order, the pressure changes by +1.25 and −1.15 GPa, which is a bulk modulus of 60.0 GPa. Each 1% of volume changes a by 0.26% and c by 0.48%.", "The integral of the spin density's size, which is 0.95 μB per atom, changes by −1.47% when squeezed and by +1.42% when stretched, so d ln m/d ln V is 0.72. The net moment changes by −0.008 and +0.013 μB per formula unit."]}, "run_times": {"this_property": ["Our DFT code, r²SCAN+rVV10 relaxation in a fixed cell, 7 runs (9 atoms, 432 k-points, spin-polarised): from 35 s (1 step) to 71 s (3 steps) on 16 vCPUs (AMD EPYC), summing to 5.9 min."]}}